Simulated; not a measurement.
{"series": "on β-Si₃N₄(0001) with 6.0 NH₂ and 6.0 NH per nm²: first HfCp(NMe₂)₃ binds at N–H and loses NMe₂ as HNMe₂; and in this step NH₃ replaces the grafted group's NMe₂ with NH₂, releasing HNMe₂, with or without a helper, whose own adsorption counts in energies from the gas", "what_changes": "the helping molecule", "about": "These values are gathered from the members' own records, and the series may have further members that aren't given here. A pair of members is compared in the methods that have both. The methods disagree on it if two put it in opposite orders, each by more than any stated margin, and it's otherwise too close to tell if one is within that margin. Signs are counted likewise. A percentage is null where the mean size is within the margin. Agreement between methods doesn't show that they're right.", "quantities": [{"quantity": "the barrier from the lowest earlier minimum on the surface to the saddle, in eV", "methods_and_checks": ["Plane-wave PAW DFT on slabs in the DFT code, with no zero-point terms. A learned potential proposed the structures, r²SCAN+rVV10 converged them, and any other method is a single point on those. This sort of step missed our check against measurements. Against 4 measured apparent activation energies, of silanes with silica's OH and of water with Al–CH₃, with zero-point terms added, r²SCAN+rVV10 was off by 0.27 eV on average (31% of their mean size), and too low in 2. On the same structures the error was 0.26 eV (30%) in HSE06-D3(BJ), 0.28 eV (33%) in rev-vdW-DF2, 0.48 eV (56%) in RPBE. Of 5 differences over 0.3 eV between those cases, r²SCAN+rVV10 had the right sign in 3, and was off by 0.45 eV (55%) on average. One reference was measured in supercritical CO₂, and one is our slope through two measured rates. No barrier of a metal precursor, or on a nitride, was checked. As a rough test of energies, one molecule's ligand exchanges in r²SCAN+rVV10 released this share of a whole cycle's measured heat, which includes the film's condensation: 72% for Al₂O₃. RPBE has no dispersion term, so can put a state that dispersion binds, as it does a large adsorbed molecule, far too high. The methods' agreement is therefore also counted without it."], "members": [{"member": "none", "r²SCAN+rVV10": 0.76, "HSE06-D3(BJ)": 0.79, "rev-vdW-DF2": 0.73, "RPBE": 0.7, "ωB97M-V": 0.86}, {"member": "one NH₃ from the gas, which passes the proton on", "r²SCAN+rVV10": 0.89, "HSE06-D3(BJ)": 0.98, "rev-vdW-DF2": 0.9, "RPBE": 1.24, "ωB97M-V": 1.04}], "agreement": {"margin": 0.03, "all methods but RPBE": {"on_each_member's_sign": {"agree": 2, "disagree": 0}, "on_each_pair's_order": {"agree": 1, "disagree": 0}}, "all methods": {"on_each_member's_sign": {"agree": 2, "disagree": 0}, "on_each_pair's_order": {"agree": 1, "disagree": 0}}, "HSE06-D3(BJ) against r²SCAN+rVV10": {"on_each_member's_sign": {"agree": 2, "disagree": 0}, "on_each_pair's_order": {"agree": 1, "disagree": 0}, "mean_difference": 0.06, "mean_absolute_difference_as_percent_of_the_mean_size": 7.3, "mean_absolute_difference_in_changes_between_members_as_percent_of_their_mean_size": 46.2}, "rev-vdW-DF2 against r²SCAN+rVV10": {"on_each_member's_sign": {"agree": 2, "disagree": 0}, "on_each_pair's_order": {"agree": 1, "disagree": 0}, "mean_difference": -0.01, "mean_absolute_difference_as_percent_of_the_mean_size": 2.4, "mean_absolute_difference_in_changes_between_members_as_percent_of_their_mean_size": 30.8}, "ωB97M-V against r²SCAN+rVV10": {"on_each_member's_sign": {"agree": 2, "disagree": 0}, "on_each_pair's_order": {"agree": 1, "disagree": 0}, "mean_difference": 0.125, "mean_absolute_difference_as_percent_of_the_mean_size": 15.2, "mean_absolute_difference_in_changes_between_members_as_percent_of_their_mean_size": 38.5}, "RPBE against r²SCAN+rVV10": {"on_each_member's_sign": {"agree": 2, "disagree": 0}, "on_each_pair's_order": {"agree": 1, "disagree": 0}, "mean_difference": 0.145, "mean_absolute_difference_as_percent_of_the_mean_size": 24.8, "mean_absolute_difference_in_changes_between_members_as_percent_of_their_mean_size": 315.4}}}, {"quantity": "the largest rise on the whole way from the reactants to the products, any desorption included, in eV", "methods_and_checks": ["Plane-wave PAW DFT on slabs in the DFT code, with no zero-point terms. A learned potential proposed the structures, r²SCAN+rVV10 converged them, and any other method is a single point on those. This sort of step missed our check against measurements. Against 4 measured apparent activation energies, of silanes with silica's OH and of water with Al–CH₃, with zero-point terms added, r²SCAN+rVV10 was off by 0.27 eV on average (31% of their mean size), and too low in 2. On the same structures the error was 0.26 eV (30%) in HSE06-D3(BJ), 0.28 eV (33%) in rev-vdW-DF2, 0.48 eV (56%) in RPBE. Of 5 differences over 0.3 eV between those cases, r²SCAN+rVV10 had the right sign in 3, and was off by 0.45 eV (55%) on average. One reference was measured in supercritical CO₂, and one is our slope through two measured rates. No barrier of a metal precursor, or on a nitride, was checked. As a rough test of energies, one molecule's ligand exchanges in r²SCAN+rVV10 released this share of a whole cycle's measured heat, which includes the film's condensation: 72% for Al₂O₃. RPBE has no dispersion term, so can put a state that dispersion binds, as it does a large adsorbed molecule, far too high. The methods' agreement is therefore also counted without it."], "members": [{"member": "none", "r²SCAN+rVV10": 0.76, "HSE06-D3(BJ)": 0.79, "rev-vdW-DF2": 0.73, "RPBE": 1.07, "ωB97M-V": 0.86}, {"member": "one NH₃ from the gas, which passes the proton on", "r²SCAN+rVV10": 0.89, "HSE06-D3(BJ)": 0.98, "rev-vdW-DF2": 0.9, "RPBE": 1.24, "ωB97M-V": 1.04}], "agreement": {"margin": 0.03, "all methods but RPBE": {"on_each_member's_sign": {"agree": 2, "disagree": 0}, "on_each_pair's_order": {"agree": 1, "disagree": 0}}, "all methods": {"on_each_member's_sign": {"agree": 2, "disagree": 0}, "on_each_pair's_order": {"agree": 1, "disagree": 0}}, "HSE06-D3(BJ) against r²SCAN+rVV10": {"on_each_member's_sign": {"agree": 2, "disagree": 0}, "on_each_pair's_order": {"agree": 1, "disagree": 0}, "mean_difference": 0.06, "mean_absolute_difference_as_percent_of_the_mean_size": 7.3, "mean_absolute_difference_in_changes_between_members_as_percent_of_their_mean_size": 46.2}, "rev-vdW-DF2 against r²SCAN+rVV10": {"on_each_member's_sign": {"agree": 2, "disagree": 0}, "on_each_pair's_order": {"agree": 1, "disagree": 0}, "mean_difference": -0.01, "mean_absolute_difference_as_percent_of_the_mean_size": 2.4, "mean_absolute_difference_in_changes_between_members_as_percent_of_their_mean_size": 30.8}, "ωB97M-V against r²SCAN+rVV10": {"on_each_member's_sign": {"agree": 2, "disagree": 0}, "on_each_pair's_order": {"agree": 1, "disagree": 0}, "mean_difference": 0.125, "mean_absolute_difference_as_percent_of_the_mean_size": 15.2, "mean_absolute_difference_in_changes_between_members_as_percent_of_their_mean_size": 38.5}, "RPBE against r²SCAN+rVV10": {"on_each_member's_sign": {"agree": 2, "disagree": 0}, "on_each_pair's_order": {"agree": 1, "disagree": 0}, "mean_difference": 0.33, "mean_absolute_difference_as_percent_of_the_mean_size": 40.0, "mean_absolute_difference_in_changes_between_members_as_percent_of_their_mean_size": 30.8}}}, {"quantity": "the saddle's energy from the gas, in eV", "methods_and_checks": ["Plane-wave PAW DFT on slabs in the DFT code, with no zero-point terms. A learned potential proposed the structures, r²SCAN+rVV10 converged them, and any other method is a single point on those. This sort of step missed our check against measurements. Against 4 measured apparent activation energies, of silanes with silica's OH and of water with Al–CH₃, with zero-point terms added, r²SCAN+rVV10 was off by 0.27 eV on average (31% of their mean size), and too low in 2. On the same structures the error was 0.26 eV (30%) in HSE06-D3(BJ), 0.28 eV (33%) in rev-vdW-DF2, 0.48 eV (56%) in RPBE. Of 5 differences over 0.3 eV between those cases, r²SCAN+rVV10 had the right sign in 3, and was off by 0.45 eV (55%) on average. One reference was measured in supercritical CO₂, and one is our slope through two measured rates. No barrier of a metal precursor, or on a nitride, was checked. As a rough test of energies, one molecule's ligand exchanges in r²SCAN+rVV10 released this share of a whole cycle's measured heat, which includes the film's condensation: 72% for Al₂O₃. RPBE has no dispersion term, so can put a state that dispersion binds, as it does a large adsorbed molecule, far too high. The methods' agreement is therefore also counted without it."], "members": [{"member": "none", "r²SCAN+rVV10": 0.38, "HSE06-D3(BJ)": 0.47, "rev-vdW-DF2": 0.45, "RPBE": 1.07, "ωB97M-V": 0.49}, {"member": "one NH₃ from the gas, which passes the proton on", "r²SCAN+rVV10": 0.08, "HSE06-D3(BJ)": 0.21, "rev-vdW-DF2": 0.18, "RPBE": 1.18, "ωB97M-V": 0.26}], "agreement": {"margin": 0.03, "all methods but RPBE": {"on_each_member's_sign": {"agree": 2, "disagree": 0}, "on_each_pair's_order": {"agree": 1, "disagree": 0}}, "all methods": {"on_each_member's_sign": {"agree": 2, "disagree": 0}, "on_each_pair's_order": {"agree": 0, "disagree": 1}}, "HSE06-D3(BJ) against r²SCAN+rVV10": {"on_each_member's_sign": {"agree": 2, "disagree": 0}, "on_each_pair's_order": {"agree": 1, "disagree": 0}, "mean_difference": 0.11, "mean_absolute_difference_as_percent_of_the_mean_size": 47.8, "mean_absolute_difference_in_changes_between_members_as_percent_of_their_mean_size": 13.3}, "rev-vdW-DF2 against r²SCAN+rVV10": {"on_each_member's_sign": {"agree": 2, "disagree": 0}, "on_each_pair's_order": {"agree": 1, "disagree": 0}, "mean_difference": 0.085, "mean_absolute_difference_as_percent_of_the_mean_size": 37.0, "mean_absolute_difference_in_changes_between_members_as_percent_of_their_mean_size": 10.0}, "ωB97M-V against r²SCAN+rVV10": {"on_each_member's_sign": {"agree": 2, "disagree": 0}, "on_each_pair's_order": {"agree": 1, "disagree": 0}, "mean_difference": 0.145, "mean_absolute_difference_as_percent_of_the_mean_size": 63.0, "mean_absolute_difference_in_changes_between_members_as_percent_of_their_mean_size": 23.3}, "RPBE against r²SCAN+rVV10": {"on_each_member's_sign": {"agree": 2, "disagree": 0}, "on_each_pair's_order": {"agree": 0, "disagree": 1}, "mean_difference": 0.895, "mean_absolute_difference_as_percent_of_the_mean_size": 389.1, "mean_absolute_difference_in_changes_between_members_as_percent_of_their_mean_size": 136.7}}}, {"quantity": "the adsorption energy, in eV", "methods_and_checks": ["Plane-wave PAW DFT on slabs in the DFT code, with no zero-point terms. A learned potential proposed the structures, r²SCAN+rVV10 converged them, and any other method is a single point on those. This sort of step missed our check against measurements. Against 4 measured apparent activation energies, of silanes with silica's OH and of water with Al–CH₃, with zero-point terms added, r²SCAN+rVV10 was off by 0.27 eV on average (31% of their mean size), and too low in 2. On the same structures the error was 0.26 eV (30%) in HSE06-D3(BJ), 0.28 eV (33%) in rev-vdW-DF2, 0.48 eV (56%) in RPBE. Of 5 differences over 0.3 eV between those cases, r²SCAN+rVV10 had the right sign in 3, and was off by 0.45 eV (55%) on average. One reference was measured in supercritical CO₂, and one is our slope through two measured rates. No barrier of a metal precursor, or on a nitride, was checked. As a rough test of energies, one molecule's ligand exchanges in r²SCAN+rVV10 released this share of a whole cycle's measured heat, which includes the film's condensation: 72% for Al₂O₃. RPBE has no dispersion term, so can put a state that dispersion binds, as it does a large adsorbed molecule, far too high. The methods' agreement is therefore also counted without it."], "members": [{"member": "none", "r²SCAN+rVV10": -0.38, "HSE06-D3(BJ)": -0.33, "rev-vdW-DF2": -0.27, "RPBE": 0.37, "ωB97M-V": -0.37}, {"member": "one NH₃ from the gas, which passes the proton on", "r²SCAN+rVV10": -0.8, "HSE06-D3(BJ)": -0.78, "rev-vdW-DF2": -0.72, "RPBE": -0.06, "ωB97M-V": -0.78}], "agreement": {"margin": 0.03, "all methods but RPBE": {"on_each_member's_sign": {"agree": 2, "disagree": 0}, "on_each_pair's_order": {"agree": 1, "disagree": 0}}, "all methods": {"on_each_member's_sign": {"agree": 1, "disagree": 1}, "on_each_pair's_order": {"agree": 1, "disagree": 0}}, "HSE06-D3(BJ) against r²SCAN+rVV10": {"on_each_member's_sign": {"agree": 2, "disagree": 0}, "on_each_pair's_order": {"agree": 1, "disagree": 0}, "mean_difference": 0.035, "mean_absolute_difference_as_percent_of_the_mean_size": 5.9, "mean_absolute_difference_in_changes_between_members_as_percent_of_their_mean_size": 7.1}, "rev-vdW-DF2 against r²SCAN+rVV10": {"on_each_member's_sign": {"agree": 2, "disagree": 0}, "on_each_pair's_order": {"agree": 1, "disagree": 0}, "mean_difference": 0.095, "mean_absolute_difference_as_percent_of_the_mean_size": 16.1, "mean_absolute_difference_in_changes_between_members_as_percent_of_their_mean_size": 7.1}, "ωB97M-V against r²SCAN+rVV10": {"on_each_member's_sign": {"agree": 2, "disagree": 0}, "on_each_pair's_order": {"agree": 1, "disagree": 0}, "mean_difference": 0.015, "mean_absolute_difference_as_percent_of_the_mean_size": 2.5, "mean_absolute_difference_in_changes_between_members_as_percent_of_their_mean_size": 2.4}, "RPBE against r²SCAN+rVV10": {"on_each_member's_sign": {"agree": 1, "disagree": 1}, "on_each_pair's_order": {"agree": 1, "disagree": 0}, "mean_difference": 0.745, "mean_absolute_difference_as_percent_of_the_mean_size": 126.3, "mean_absolute_difference_in_changes_between_members_as_percent_of_their_mean_size": 2.4}}}, {"quantity": "the reaction energy, in eV", "methods_and_checks": ["Plane-wave PAW DFT on slabs in the DFT code, with no zero-point terms. A learned potential proposed the structures, r²SCAN+rVV10 converged them, and any other method is a single point on those. This sort of step missed our check against measurements. Against 4 measured apparent activation energies, of silanes with silica's OH and of water with Al–CH₃, with zero-point terms added, r²SCAN+rVV10 was off by 0.27 eV on average (31% of their mean size), and too low in 2. On the same structures the error was 0.26 eV (30%) in HSE06-D3(BJ), 0.28 eV (33%) in rev-vdW-DF2, 0.48 eV (56%) in RPBE. Of 5 differences over 0.3 eV between those cases, r²SCAN+rVV10 had the right sign in 3, and was off by 0.45 eV (55%) on average. One reference was measured in supercritical CO₂, and one is our slope through two measured rates. No barrier of a metal precursor, or on a nitride, was checked. As a rough test of energies, one molecule's ligand exchanges in r²SCAN+rVV10 released this share of a whole cycle's measured heat, which includes the film's condensation: 72% for Al₂O₃. RPBE has no dispersion term, so can put a state that dispersion binds, as it does a large adsorbed molecule, far too high. The methods' agreement is therefore also counted without it."], "members": [{"member": "none", "r²SCAN+rVV10": -0.15, "HSE06-D3(BJ)": -0.18, "rev-vdW-DF2": -0.17, "RPBE": -0.56, "ωB97M-V": -0.13}, {"member": "one NH₃ from the gas, which passes the proton on", "r²SCAN+rVV10": -0.15, "HSE06-D3(BJ)": -0.18, "rev-vdW-DF2": -0.17, "RPBE": -0.56, "ωB97M-V": -0.13}], "agreement": {"margin": 0.03, "all methods but RPBE": {"on_each_member's_sign": {"agree": 2, "disagree": 0}, "on_each_pair's_order": {"agree": 0, "disagree": 0, "too_close_to_tell": 1}}, "all methods": {"on_each_member's_sign": {"agree": 2, "disagree": 0}, "on_each_pair's_order": {"agree": 0, "disagree": 0, "too_close_to_tell": 1}}, "HSE06-D3(BJ) against r²SCAN+rVV10": {"on_each_member's_sign": {"agree": 2, "disagree": 0}, "on_each_pair's_order": {"agree": 0, "disagree": 0, "too_close_to_tell": 1}, "mean_difference": -0.03, "mean_absolute_difference_as_percent_of_the_mean_size": 20.0, "mean_absolute_difference_in_changes_between_members_as_percent_of_their_mean_size": null}, "rev-vdW-DF2 against r²SCAN+rVV10": {"on_each_member's_sign": {"agree": 2, "disagree": 0}, "on_each_pair's_order": {"agree": 0, "disagree": 0, "too_close_to_tell": 1}, "mean_difference": -0.02, "mean_absolute_difference_as_percent_of_the_mean_size": 13.3, "mean_absolute_difference_in_changes_between_members_as_percent_of_their_mean_size": null}, "ωB97M-V against r²SCAN+rVV10": {"on_each_member's_sign": {"agree": 2, "disagree": 0}, "on_each_pair's_order": {"agree": 0, "disagree": 0, "too_close_to_tell": 1}, "mean_difference": 0.02, "mean_absolute_difference_as_percent_of_the_mean_size": 13.3, "mean_absolute_difference_in_changes_between_members_as_percent_of_their_mean_size": null}, "RPBE against r²SCAN+rVV10": {"on_each_member's_sign": {"agree": 2, "disagree": 0}, "on_each_pair's_order": {"agree": 0, "disagree": 0, "too_close_to_tell": 1}, "mean_difference": -0.41, "mean_absolute_difference_as_percent_of_the_mean_size": 273.3, "mean_absolute_difference_in_changes_between_members_as_percent_of_their_mean_size": null}}}]}